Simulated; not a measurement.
{"formula": "K2MnVCl6", "space_group": "P2_1/c", "property": "Bader charges", "method": {"name": "r²SCAN+U (U = 1.7 eV on Mn and 1 eV on V), with Bader's analysis of the density", "program": "our DFT code", "known_error": "In our tests on over 100 crystals, our DFT code's and VASP's mean charges of an element differed by 0.01 e in the median, and by about 0.3 e at most, in perchlorates, where our DFT code's match a calculation with all the electrons."}, "notes": ["A Bader charge is not an oxidation state: in a salt it's usually smaller, and in an alloy it also counts how the atoms share the space.", "Our own script averages the atoms' charges, and gives any maximum of the density on a bond between two like atoms of a non-metal or metalloid to those atoms.", "The remaining notes are on the crystal's structure and ground state.", "In our tests on five chlorides and bromides, the gap in r²SCAN with a U was up to 1.5 eV too narrow.", "r²SCAN+U can choose the wrong magnetic order, or give one to a crystal that really has none."], "caution": "The crystal's structure or ground state is in some doubt; see the notes after the results.", "values": {"mean_charges_e": {"K": 0.87, "Mn": 1.48, "V": 1.45, "Cl": -0.78}, "mean_basin_volumes_Å3": {"K": 20.9, "Mn": 11.3, "V": 11.7, "Cl": 29.9}}, "structure": {"cell": {"a": 6.942, "b": 7.072, "c": 12.12, "beta": 124.9}, "sites": [["K", "4e", 0.2644, 0.0528, 0.7501], ["Mn", "2a", 0, 0, 0], ["V", "2d", 0.5, 0, 0.5], ["Cl", "4e", 0.185, 0.0061, 0.2513], ["Cl", "4e", 0.2413, 0.7063, 0.0334], ["Cl", "4e", 0.3285, 0.209, 0.0334]], "relaxed_in": "r²SCAN+U (U = 1.7 eV on Mn and 1 eV on V)", "starting_structure": "a calculated one from the Open Quantum Materials Database"}, "ground_state": {"method": "r²SCAN+U", "program": "our DFT code", "energy_above_hull_meV_per_atom": 14, "magnetic_order": "ferromagnetic", "kind_of_order_is_decided_in_this_method": false}, "notes_on_the_results": {"notes": ["The remaining notes are on the crystal's structure and ground state.", "The magnetic order is undecided, since the lowest states are too close to rank with confidence.", "The gap depends on the order: in r²SCAN+U and on the same k-points, another state, with opposed spins and no net moment, has a gap that is 0.16 eV wider."]}, "run_times": {"this_property": ["Our DFT code, r²SCAN+U single point with Bader charges (20 atoms, 96 k-points, spin-polarised): 74 s on 16 vCPUs (Intel Xeon)."]}}